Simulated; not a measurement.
{"formula": "P", "space_group": "Amm2", "property": "relaxed structure and formation energy", "method": {"name": "r²SCAN+rVV10", "program": "dft", "known_error": "On crystals of molecules or chains in our tests, it missed measured formation enthalpies by 0.07 eV per atom and volumes by 3% on average. Its competing phases and elements may have used any of our builds. Put on one zero, their energies agreed within 0.13 meV per atom in nine of ten, but about one magnetic run in fifty ended in another state."}, "notes": ["The hull is built from a list of measured and predicted phases of these elements, in the same method. Most of those were relaxed by a learned potential and then loosely by DFT, which in a few left the potential's cell as it was.", "A label such as P1 counts that element's sites, in the structure's order."], "caution": "Some of these results are doubtful; see the notes after them.", "structure": {"cell": {"a": 3.251, "b": 9.983, "c": 7.926}, "sites": [["P", "2a", 0, 0, 0], ["P", "2b", 0.5, 0, 0.1762], ["P", "4d", 0, 0.1173, 0.5223], ["P", "4e", 0.5, 0.1759, 0.3511]], "relaxed_in": "r²SCAN+rVV10", "before_relaxation": {"source": "a calculated one from the Alexandria database", "space_group": "Amm2", "cell": {"a": 3.261, "b": 10.221, "c": 8.94}, "sites": [["P", "2a", 0, 0, 0], ["P", "2b", 0.5, 0, 0.157], ["P", "4d", 0, 0.1153, 0.4668], ["P", "4e", 0.5, 0.1723, 0.3136]]}}, "values": {"formation_energy_eV_per_atom": 0.056, "energy_above_hull_meV_per_atom": 61, "cohesive_energy_eV_per_atom": 3.49, "band_gap_eV": 1.02, "gap_is_direct": false, "least_direct_gap_eV": 1.26, "density_g_per_cm3": 2.4, "volume_Å3_per_atom": 21.43, "magnetic_order": "none", "dimensions_of_bonding": 1, "is_polar": true, "nearest_neighbours_Å": {"P–P": 2.14}, "neighbours": {"P1": "2 P at 2.14 Å (99° apart)", "P2": "4 P (2 at 2.14 and 2 at 2.24 Å)", "P3": "3 P (2 at 2.20 and 1 at 2.34 Å)", "P4": "3 P (2 at 2.20 and 1 at 2.24 Å)"}}, "measured": ["Measured on P (black phosphorus, Cmce): band gap 0.3 eV (bulk).", "Measured on P (orthorhombic layered black phosphorus, Cmce): band gap 0.3 eV (electrical measurements).", "Measured on P (orthorhombic black phosphorus (A17), Cmce): band gap 0.35 eV.", "Measured on P (black phosphorus, Cmce): band gap 0.31 eV (single crystal, direct, bulk).", "Measured on P (black phosphorus (orthorhombic), Cmce): band gap 0.33 eV (4.4 K, scanning tunneling spectroscopy).", "Measured on P (phase not stated): cohesive energy 75.2 kcal/mol, or 3.26 eV per atom (298 K).", "Measured on P (phase not stated): cohesive energy 79.2 kcal/mol, or 3.43 eV per atom (298 K).", "Measured on P (phase not stated): cohesive energy 3.43 eV per atom (0 K).", "Measured on P (molecular P4): density 1.82 g/cm³.", "Measured on P (α white, I-43m): density 1.83 g/cm³ (293 K).", "Measured on P (phase not stated): density 1.82 g/cm³ (300 K).", "Measured on P (red, triclinic): formation enthalpy -17.6 kJ/mol (298 K).", "Measured on P (red, triclinic): formation enthalpy -17.6 kJ/mol, or -0.182 eV/atom (298 K).", "Measured on P (red): formation enthalpy -18.4 kJ/mol (298 K, relative to white phosphorus).", "Measured on P (Cmce): volume 19.03 Å³/atom (293 K, diffraction)."], "notes_on_the_results": {"notes": ["DFT reaches this structure both by itself and after a learned potential has taken the relaxation's first steps. No distortion of lower symmetry was looked for, except any that an order of spins or orbitals brings, so the crystal may be unstable against one.", "The crystal's relaxation moved far from the starting structure.", "The strongest bonds, judged by their lengths, form chains, and the shortest contact between those is P–P at 3.70 Å.", "The formation energy is relative to black P (measured enthalpies usually start from red P or else from white P, which lies higher).", "The crystal lies 61 meV per atom above another structure of this formula, in space group P2/c, whose strongest bonds, judged by their lengths, form layers. That structure has a formation energy of −0.005 eV per atom and 22.1 Å³ per atom, and is listed with 84 atoms in its primitive cell. On its own mesh of k-points, that structure's gap is 1.6 eV in r²SCAN+rVV10. The Materials Project or the COD lists a sample in that space group.", "No moments survive from a start with parallel spins.", "The band gap is indirect, from a point near k = (0, 0, 0.18) to the zone-boundary point k = (0.5, 1, 0). The least direct gap lies at a point near k = (0.32, 0, 0). Here k is in the reciprocal axes of the conventional cell.", "At its size, the gap in r²SCAN+rVV10 is typically 20 to 40% too narrow, by our tests, and can be under half the real one."]}, "run_times": {"relaxation_and_ground_state": ["The learned potential PET-MAD, first guess at the structure, which DFT may not use (6 atoms): 19 s on 4 vCPUs (AMD EPYC).", "r²SCAN+rVV10 single point, 2 runs (6 atoms, spin-polarised): 6 s (72 k-points) and 10 s (64 k-points) on 4 vCPUs (AMD EPYC).", "r²SCAN+rVV10 relaxation, 3 runs (6 atoms): from 8 s (40 k-points, 6 steps) to 12 s (72 k-points, 8 steps) on 4 vCPUs (AMD EPYC), summing to 30 s.", "r²SCAN+rVV10 relaxation (6 atoms, 300 k-points, 6 steps): 8 s on 16 vCPUs (AMD EPYC).", "r²SCAN+rVV10 single point with band energies, 2 runs (6 atoms, 72 k-points): 7 s (bands at 104 k-points) and 8 s (bands at 44 k-points) on 4 vCPUs (AMD EPYC).", "Together these used 7.5 vCPU-minutes."]}}